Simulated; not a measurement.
{"formula": "NaBaP3O9", "space_group": "P2_12_12_1", "property": "effective masses", "method": {"name": "r²SCAN without spin–orbit coupling or phonons, as the bare bands' conductivity masses, averaged over each edge's carriers at 300 K", "program": "The DFT code and BoltzTraP2 26.3.1", "known_error": "We have no test on bands as narrow as its holes', whose masses depend strongly on the functional, and whose real carriers often hop as small polarons, while in our tests the electrons' masses of 12 semiconductors were 8% off HSE06's."}, "notes": ["A carrier's mass is the harmonic mean over directions.", "The distance to the next band is the least at one k-point, among the states within 0.1 eV of the edge.", "A density-of-states mass gives the effective density of states at 300 K, and can lie under the conductivity mass where a band isn't parabolic.", "Values are capped at 50 mₑ. A heavier mass is only rough, and the interpolation's noise can make it far too light.", "Coordinates of k are in the reciprocal axes of the conventional cell.", "The remaining notes are on the crystal's structure and ground state.", "The gap in r²SCAN is typically 20 to 30% too narrow, by our tests."], "values": {"electron_mass_mₑ": 0.52, "electron_masses_by_direction_mₑ": {"along b": 0.5, "along c": 0.53, "along a": 0.53}, "electron_density_of_states_mass_mₑ": 0.52, "effective_density_of_conduction_states_at_300_K_per_cm3": 9.3e+18, "conduction_bottom_at": "Γ", "distance_to_the_next_conduction_band_eV": 0.81, "hole_mass_mₑ": "over 50", "hole_masses_by_direction_mₑ": {"along b": "over 50", "along a": "over 50", "along c": "over 50"}, "hole_density_of_states_mass_mₑ": 30, "effective_density_of_valence_states_at_300_K_per_cm3": 4.1e+21, "valence_top_at": "near k = (0.38, 0.15, 0)", "distance_to_the_next_valence_band_eV": 0.0}, "structure": {"cell": {"a": 5.773, "b": 11.09, "c": 12.32}, "sites": [["Na", "4a", 0.102, 0.0245, 0.3647], ["Ba", "4a", 0.0965, 0.3925, 0.4176], ["P", "4a", 0.09, 0.2996, 0.6854], ["P", "4a", 0.1022, 0.6512, 0.6438], ["P", "4a", 0.115, 0.9121, 0.6292], ["O", "4a", 0.0106, 0.0611, 0.9275], ["O", "4a", 0.0218, 0.999, 0.5481], ["O", "4a", 0.0846, 0.1805, 0.7593], ["O", "4a", 0.0816, 0.4028, 0.7766], ["O", "4a", 0.1062, 0.7785, 0.58], ["O", "4a", 0.1224, 0.8038, 0.8846], ["O", "4a", 0.1576, 0.062, 0.1807], ["O", "4a", 0.169, 0.3741, 0.1943], ["O", "4a", 0.1845, 0.6931, 0.1271]], "relaxed_in": "r²SCAN", "starting_structure": "a measured one from the Crystallography Open Database"}, "ground_state": {"method": "r²SCAN", "program": "dft", "energy_above_hull_meV_per_atom": 0, "magnetic_order": "none"}, "notes_on_the_results": {"notes": ["The valence band comes within 0.02 eV of its top at Γ too.", "Holes, whose edge lies at a point near k = (0.38, 0.15, 0): 58 mₑ along b, 76 along a and 130 along c, with a harmonic mean of 78. Their band comes within 0.02 eV of that edge at Γ, where the gap counts as direct. Their density-of-states mass, with all bands and valleys, is 29.7 mₑ. At the edge's own wavevector, the next band lies 0.01 eV lower. Among the states within 0.1 eV of the edge, that vertical distance falls to zero.", "The interpolation failed our checks on a uniform k-mesh of 72 points, so these masses are from one of 200, with any finer points near the band edges."]}, "run_times": {"this_property": ["r²SCAN single point with band energies, 12 runs (56 atoms, 12 k-points): from 29 s (bands at 20 k-points) to 5.5 min (bands at 320 k-points) on 16 vCPUs (AMD EPYC), summing to 29 min.", "r²SCAN single point with band energies, 2 runs (56 atoms, 12 k-points, bands at 1 k-point): 34 to 41 s each on 4 vCPUs (AMD EPYC).", "BoltzTraP2, band interpolation and Boltzmann transport, 2 runs (56 atoms, 16 bands): 11 s (217 irreducible k-points) and 33 s (474 irreducible k-points) on 4 vCPUs (AMD EPYC).", "Together these used 7.9 vCPU-hours."]}}